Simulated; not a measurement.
{"formula": "KLi3Th2Se6", "space_group": "C2/m", "property": "refractive index and optical absorption", "method": {"name": "r²SCAN+rVV10 by independent particles, moved to HSE06's gap, without excitons, local fields, phonons or spin–orbit coupling", "program": "dft", "known_error": "In our tests on 54 crystals with direct gaps over 1.2 eV, it missed the refractive index measured below the gap by 3% on average, while Abbe numbers were about a quarter too high, and absorption near the edge was often only half the measured."}, "notes": ["The onsets share the error of HSE06's gap. In our tests on 150 semiconductors to which it gave 1 to 4 eV, HSE06 missed the measured gap by 0.3 eV on average, and was up to about 1 eV too narrow in ionic ones.", "Coordinates of k are in the reciprocal axes of the conventional cell.", "The remaining notes are on the crystal's structure and ground state.", "The gap in r²SCAN+rVV10 is typically 20 to 30% too narrow, by our tests."], "caution": "The crystal's structure or ground state is in some doubt; see the notes after the results.", "values": {"refractive_index_at_long_wavelengths": 2.39, "electronic_permittivity": 5.71, "refractive_index_at_589_nm": 2.56, "refractive_index_at_589_nm_by_polarisation": {"along c": 2.45, "along b": 2.61, "perpendicular to the bc plane": 2.61}, "birefringence_at_long_wavelengths": 0.131, "birefringence_at_589_nm": 0.161, "abbe_number": null, "onset_of_direct_absorption_at_1_per_μm_eV": 2.96, "onset_above_band_gap_eV": 0.49, "onset_of_direct_absorption_at_10_per_μm_eV": 3.51, "direct_absorption_at_589_nm_per_μm": 0, "efficiency_of_an_ideal_solar_cell_0.5_μm_thick_by_direct_absorption_percent": 5.5}, "structure": {"cell": {"a": 17.279, "b": 4.275, "c": 8.644, "beta": 99.45}, "sites": [["K", "2a", 0, 0, 0], ["Li", "2c", 0, 0, 0.5], ["Li", "4i", 0.3425, 0, 0.2102], ["Th", "4i", 0.3406, 0, 0.6731], ["Se", "4i", 0.1658, 0, 0.571], ["Se", "4i", 0.1856, 0, 0.1174], ["Se", "4i", 0.4975, 0, 0.2769]], "relaxed_in": "r²SCAN+rVV10", "starting_structure": "a calculated one from the Alexandria database"}, "ground_state": {"method": "r²SCAN+rVV10", "program": "dft", "energy_above_hull_meV_per_atom": 81, "magnetic_order": "none"}, "notes_on_the_results": {"notes": ["Every transition is moved up by 0.42 eV, which makes the least direct gap 2.57 eV, as in HSE06. The band gap in HSE06 is 2.47 eV, and without phonons nothing is absorbed between the two.", "The transition across r²SCAN+rVV10's least direct gap, at a point near k = (1, 0.04, 0), is weak: its Kane energy 2|p|²/m is 0.05 eV, as a mean over polarisations. The first transition at that point whose mean Kane energy is 1 eV or more lies 1.32 eV higher.", "Direct absorption that is under 1 per μm, but can still matter in a thick piece, begins at the least direct gap of 2.57 eV.", "Some polarisation reaches 1 per μm at 2.94 eV, and at 3.20 eV all of them do, a spread of 0.26 eV. The first polarisation lies along b and the last at 40° from a, 90° apart.", "Up to 10 eV, the mean ε₂, smoothed by 0.1 eV, has peaks of 8.0 at 4.7 eV and 7.9 at 7.3 eV.", "The mean index rises by 0.1615 from 656 to 486 nm, for an Abbe number of 9.7, which doesn't count, since the crystal absorbs at or near those wavelengths.", "Sunlight (AM1.5G) offers 6.6 mA/cm² above the band gap of 2.47 eV, of which a film 500 nm thick on a mirror, with no reflection at its front, absorbs 2.8 by direct transitions. With only the radiative loss of a perfect absorber with that gap, a film's efficiency would be 5.5%.", "The remaining notes are on the crystal's structure and ground state.", "The crystal's relaxation moved far from the starting structure."]}, "run_times": {"this_property": ["HSE06 single point with band energies (12 atoms, 36 k-points, bands at 5 k-points): 18 s on 16 vCPUs (Intel Xeon).", "r²SCAN+rVV10 single point with independent-particle optics (12 atoms, 60 k-points, 30-point k-mesh for the optics, 150 bands, k·p interpolation between the k-points): 1.8 min on 4 vCPUs (Intel Xeon).", "r²SCAN+rVV10 single point with independent-particle optics (12 atoms, 60 k-points, 1 k-point for the optics, 46 empty bands): 26 s on 4 vCPUs (Intel Xeon).", "Together these used 14 vCPU-minutes."]}}